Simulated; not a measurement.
{"material": "amorphous Y₀.₈Ti₀.₂O₁.₆ on InAlAs₂", "family": "amorphous insulators on silicon, germanium and other cubic channels", "design": {"channel": "InAlAs2", "host": "Y", "guest": "Ti", "share": 0.2, "nitrogen": 0}, "what": "one periodic stack of amorphous Y₀.₈Ti₀.₂O₁.₆ and InAlAs₂(001), with two interfaces", "formula": "Al24In24Ti11Y44As40O100", "method": "A stack is periodic, with two abrupt interfaces on InAlAs₂(001), and has no native oxide, interlayer, hydrogen or fixed charge. Both of the channel's faces end in Al and In. The insulator has just enough extra anions to take the electrons of the faces' cut bonds. The channel is an unstrained, ordered cell of eight atoms, and not a random alloy. The insulator was melted and quenched between the faces by the learned potential PET-MAD, with every mass set to 25 u, under restraints that keep the channel whole, its back bonds free of anions, the anions apart and the film unpolarised. Then r²SCAN relaxed it for up to about eight steps at one k-point, with the channel's inner planes held, and lined up the two sides by the potentials at their atoms. The insulator's edges are medians over 6 cells of the glass alone, which PET-MAD quenched and r²SCAN relaxed. They are from PBE0 with 1/ε∞ of exact exchange, in one snapshot of PET-MAD's zero-point and 300 K vibrations. The channel's edges are HSE06's at r²SCAN's lattice, with the valence edge raised as spin–orbit coupling raises r²SCAN's. The code is our DFT code, but for the channel's lattice and spin–orbit shift and the glass's ε∞, which are VASP's.", "check_against_measurements": {"summary": "This method failed its check, against internal photoemission from one group on 12 channels and photoemission from seven groups on silicon. Between channels, a change in the insulator's conduction edge over the channel's valence edge was 0.68 eV off (root mean square), where 0.5 was allowed and predicting no change gives 0.70. A change of insulator was 0.69 eV off for electrons, against 0.64, and 0.87 for holes, against 0.92. Without silica, both were about twice as far off as predicting no change. Against internal photoemission, the conduction edges of insulators other than silica lay 0.5 eV too low on silicon, on average, and 0.5 eV too high on germanium. Barriers for holes were 0.7 eV too high on average, and Al₂O₃'s and HfO₂'s on silicon 0.9 to 2.3 eV too high. Nine of the alloy channels weren't compared, SiGe among them. The channel's gap, which the barrier for electrons subtracts, is unchecked, as are the density, the permittivity and the bonds.", "properties": {}}, "caveats": ["The potential feels no long-range field, and it sets where the ions near the interface end up, and so the interface's dipole. Melting eight pairs again in r²SCAN moved their mean barriers by up to 0.7 eV, and the standard errors leave that out.", "A stack has a gap if r²SCAN gives it over 0.3 eV at its one k-point. The others are averaged in, and the mean is unsound if they are the majority.", "By our own rule, a cell is partly crystallised if its cations' strongest Bragg peak is over half a perfect crystal's. Glassy ones have 0.15 to 0.4 of it, and some lie between.", "The hybrid's gaps of these glasses can miss those of real films by about 2 eV either way. Silica's is 9.9 eV against a measured 8.9 (Afanas'ev and Stesmans, 2000)."], "this_stack": {"electron_barrier_ev": 1.514, "hole_barrier_ev": 2.632, "r2scan_gap_at_one_k_point_ev": 1.816}, "mean_of_all_stacks": {"electron_barrier_ev": 1.624, "hole_barrier_ev": 2.523, "percent_with_a_gap": 100.0}, "partly_crystallised": false, "strongest_bragg_peak_of_the_cations": 0.304, "mean_atom_of_the_channel_faces": {"bonds_to_insulator_anions": 2.125, "bonds_to_insulator_cations": 0.125, "bonds_along_the_face": 0.0, "share_with_under_four_bonds": 0.0}, "largest_force_left_ev_angstrom": 0.07, "quench_ps": 13.8, "structure_from_learned_potential": {"lattice_angstrom": [[11.771, 0.0, 0.0], [0.0, 11.771, 0.0], [0.0, 0.0, 32.89]], "sites_fractional": [["Al", 0.0176, 0.0223, 0.45], ["In", 0.2329, 0.2386, 0.4281], ["Al", 0.9778, 0.4934, 0.4454], ["In", 0.2023, 0.7158, 0.4541], ["Al", 0.5724, 0.0305, 0.469], ["In", 0.763, 0.2755, 0.4433], ["Al", 0.5084, 0.5316, 0.4549], ["In", 0.7339, 0.7341, 0.443], ["As", 0.0997, 0.3842, 0.3982], ["As", 0.3997, 0.118, 0.4033], ["As", 0.1079, 0.871, 0.4056], ["As", 0.3754, 0.6337, 0.4089], ["As", 0.6013, 0.3864, 0.4065], ["As", 0.8913, 0.1335, 0.4032], ["As", 0.6113, 0.891, 0.4091], ["As", 0.8772, 0.6236, 0.3987], ["Al", 0.9976, 0.2498, 0.3554], ["In", 0.2527, 0.9972, 0.3605], ["Al", 0.9989, 0.7506, 0.3579], ["In", 0.253, 0.5051, 0.3585], ["Al", 0.4975, 0.2499, 0.3588], ["In", 0.7511, 0.0025, 0.3599], ["Al", 0.4963, 0.7589, 0.3617], ["In", 0.7413, 0.4947, 0.3571], ["As", 0.1142, 0.125, 0.3132], ["As", 0.3858, 0.375, 0.3132], ["As", 0.1142, 0.625, 0.3132], ["As", 0.3858, 0.875, 0.3132], ["As", 0.6142, 0.125, 0.3132], ["As", 0.8858, 0.375, 0.3132], ["As", 0.6142, 0.625, 0.3132], ["As", 0.8858, 0.875, 0.3132], ["Al", 0.0, 0.0, 0.2684], ["In", 0.25, 0.25, 0.2684], ["Al", 0.0, 0.5, 0.2684], ["In", 0.25, 0.75, 0.2684], ["Al", 0.5, 0.0, 0.2684], ["In", 0.75, 0.25, 0.2684], ["Al", 0.5, 0.5, 0.2684], ["In", 0.75, 0.75, 0.2684], ["As", 0.1142, 0.375, 0.2237], ["As", 0.3858, 0.125, 0.2237], ["As", 0.1142, 0.875, 0.2237], ["As", 0.3858, 0.625, 0.2237], ["As", 0.6142, 0.375, 0.2237], ["As", 0.8858, 0.125, 0.2237], ["As", 0.6142, 0.875, 0.2237], ["As", 0.8858, 0.625, 0.2237], ["Al", 0.0, 0.25, 0.1789], ["In", 0.25, 0.0, 0.1789], ["Al", 0.0, 0.75, 0.1789], ["In", 0.25, 0.5, 0.1789], ["Al", 0.5, 0.25, 0.1789], ["In", 0.75, 0.0, 0.1789], ["Al", 0.5, 0.75, 0.1789], ["In", 0.75, 0.5, 0.1789], ["As", 0.1142, 0.125, 0.1342], ["As", 0.3858, 0.375, 0.1342], ["As", 0.1142, 0.625, 0.1342], ["As", 0.3858, 0.875, 0.1342], ["As", 0.6142, 0.125, 0.1342], ["As", 0.8858, 0.375, 0.1342], ["As", 0.6142, 0.625, 0.1342], ["As", 0.8858, 0.875, 0.1342], ["Al", 0.0053, 0.997, 0.089], ["In", 0.2445, 0.2568, 0.0874], ["Al", 0.0009, 0.5041, 0.0891], ["In", 0.2568, 0.7424, 0.0873], ["Al", 0.5034, 0.9984, 0.0901], ["In", 0.7578, 0.2424, 0.0909], ["Al", 0.4977, 0.4989, 0.0878], ["In", 0.7508, 0.752, 0.0894], ["As", 0.1136, 0.3903, 0.0395], ["As", 0.3833, 0.1209, 0.0456], ["As", 0.1016, 0.8545, 0.0474], ["As", 0.3941, 0.621, 0.0359], ["As", 0.6099, 0.3579, 0.0492], ["As", 0.9006, 0.135, 0.043], ["As", 0.6222, 0.8803, 0.0438], ["As", 0.897, 0.6378, 0.0446], ["Al", 0.9601, 0.3048, 0.997], ["In", 0.2478, 0.9757, 0.0115], ["Al", 0.013, 0.7082, 0.9817], ["In", 0.2362, 0.5172, 0.9871], ["Al", 0.5329, 0.2, 0.0023], ["In", 0.7628, 0.0126, 0.9989], ["Al", 0.4867, 0.7849, 0.9955], ["In", 0.7497, 0.5004, 0.0165], ["O", 0.9628, 0.8475, 0.7237], ["Y", 0.8626, 0.1902, 0.91], ["O", 0.0889, 0.969, 0.7934], ["Ti", 0.8172, 0.4969, 0.6603], ["O", 0.5794, 0.042, 0.8799], ["O", 0.5161, 0.8867, 0.6535], ["Y", 0.5664, 0.7193, 0.6364], ["Y", 0.5051, 0.9703, 0.9323], ["Y", 0.1538, 0.1835, 0.6821], ["Y", 0.8025, 0.7504, 0.7146], ["Y", 0.9871, 0.7131, 0.5139], ["O", 0.7625, 0.0805, 0.5787], ["O", 0.3736, 0.2408, 0.7839], ["O", 0.4418, 0.0551, 0.4972], ["O", 0.9816, 0.5782, 0.5577], ["Y", 0.8694, 0.762, 0.6166], ["O", 0.0799, 0.0374, 0.7156], ["O", 0.3208, 0.7435, 0.7939], ["O", 0.7273, 0.3125, 0.5637], ["Y", 0.9301, 0.0053, 0.6718], ["O", 0.151, 0.3462, 0.717], ["O", 0.9087, 0.326, 0.8606], ["O", 0.8668, 0.4141, 0.7032], ["O", 0.3942, 0.3905, 0.7215], ["Y", 0.4648, 0.4158, 0.787], ["O", 0.2942, 0.2932, 0.4862], ["Ti", 0.6241, 0.4307, 0.8571], ["O", 0.2544, 0.2396, 0.5598], ["Y", 0.5575, 0.4754, 0.695], ["Y", 0.3546, 0.9761, 0.659], ["O", 0.3039, 0.0981, 0.7106], ["O", 0.6487, 0.7993, 0.7489], ["Ti", 0.9693, 0.9707, 0.7577], ["O", 0.0998, 0.0741, 0.5547], ["O", 0.0394, 0.7413, 0.8185], ["O", 0.7831, 0.1488, 0.6624], ["Y", 0.3253, 0.6766, 0.5609], ["O", 0.2061, 0.319, 0.6327], ["O", 0.0134, 0.1507, 0.6351], ["O", 0.8793, 0.4132, 0.4748], ["O", 0.4341, 0.4837, 0.4978], ["O", 0.3061, 0.9653, 0.5525], ["Y", 0.2967, 0.4606, 0.6718], ["O", 0.7973, 0.7557, 0.5031], ["O", 0.434, 0.8981, 0.7456], ["Ti", 0.5998, 0.3925, 0.9437], ["O", 0.0651, 0.5963, 0.4679], ["Ti", 0.9279, 0.2156, 0.8223], ["Y", 0.7167, 0.9546, 0.8459], ["O", 0.8681, 0.0317, 0.9451], ["O", 0.8429, 0.3836, 0.982], ["Y", 0.3773, 0.7089, 0.7304], ["O", 0.6067, 0.0893, 0.9783], ["O", 0.7118, 0.5465, 0.5572], ["Y", 0.2415, 0.9665, 0.7521], ["O", 0.7074, 0.336, 0.9077], ["O", 0.3706, 0.8722, 0.9781], ["Y", 0.638, 0.0274, 0.6425], ["O", 0.4005, 0.6502, 0.9198], ["O", 0.1368, 0.1062, 0.4608], ["Y", 0.1631, 0.0397, 0.8502], ["Y", 0.0454, 0.4986, 0.7143], ["Y", 0.5842, 0.4408, 0.5891], ["O", 0.5731, 0.803, 0.9513], ["O", 0.6248, 0.9546, 0.5131], ["O", 0.898, 0.4375, 0.6177], ["O", 0.6893, 0.4574, 0.8068], ["O", 0.1786, 0.7564, 0.5192], ["O", 0.4596, 0.7969, 0.5392], ["Y", 0.8561, 0.4842, 0.9166], ["Y", 0.1369, 0.7385, 0.6683], ["O", 0.7869, 0.8797, 0.6629], ["O", 0.4763, 0.1322, 0.6568], ["Ti", 0.1218, 0.1891, 0.5893], ["O", 0.116, 0.8951, 0.8956], ["O", 0.5137, 0.4561, 0.9069], ["Ti", 0.5802, 0.9406, 0.7493], ["O", 0.6974, 0.6253, 0.6733], ["Y", 0.4627, 0.2021, 0.7212], ["Y", 0.0173, 0.7106, 0.8904], ["Y", 0.6243, 0.1684, 0.5429], ["O", 0.8235, 0.653, 0.782], ["O", 0.2625, 0.8464, 0.6979], ["Y", 0.6328, 0.6454, 0.7998], ["Ti", 0.8931, 0.7699, 0.8133], ["Y", 0.3801, 0.233, 0.6115], ["O", 0.6638, 0.5317, 0.9605], ["O", 0.6091, 0.6288, 0.4707], ["O", 0.5174, 0.5799, 0.7536], ["Ti", 0.4579, 0.9532, 0.5424], ["O", 0.7182, 0.5532, 0.8782], ["O", 0.4493, 0.3914, 0.6386], ["Y", 0.7704, 0.2341, 0.7244], ["O", 0.9379, 0.6257, 0.9454], ["Y", 0.4288, 0.8622, 0.8279], ["Y", 0.096, 0.4621, 0.5945], ["Y", 0.1805, 0.6239, 0.8045], ["Y", 0.4388, 0.1488, 0.8406], ["O", 0.2454, 0.4124, 0.9344], ["Y", 0.3335, 0.5092, 0.8842], ["O", 0.6858, 0.4168, 0.6468], ["O", 0.7024, 0.7902, 0.5888], ["O", 0.2005, 0.6195, 0.7268], ["O", 0.5337, 0.3098, 0.84], ["O", 0.9511, 0.5565, 0.8644], ["O", 0.1524, 0.0539, 0.9632], ["Y", 0.8519, 0.4462, 0.5427], ["O", 0.9981, 0.8435, 0.9591], ["O", 0.0033, 0.2759, 0.9474], ["O", 0.6139, 0.0669, 0.7188], ["O", 0.3767, 0.899, 0.89], ["O", 0.8495, 0.8006, 0.864], ["O", 0.6069, 0.3204, 0.7327], ["O", 0.1562, 0.6718, 0.9686], ["O", 0.658, 0.1555, 0.4767], ["Y", 0.8841, 0.4746, 0.8113], ["O", 0.2846, 0.1697, 0.8792], ["O", 0.2359, 0.0918, 0.6263], ["O", 0.1367, 0.5493, 0.6511], ["O", 0.8462, 0.9055, 0.7919], ["Ti", 0.033, 0.9808, 0.9352], ["O", 0.5757, 0.9916, 0.8015], ["O", 0.0143, 0.2986, 0.5716], ["Y", 0.1767, 0.2286, 0.9292], ["O", 0.9203, 0.636, 0.6727], ["O", 0.4963, 0.2932, 0.9644], ["O", 0.2619, 0.4891, 0.5567], ["O", 0.2009, 0.6494, 0.8745], ["O", 0.2387, 0.768, 0.6097], ["O", 0.0391, 0.1098, 0.8964], ["O", 0.0556, 0.4813, 0.7806], ["Y", 0.6286, 0.6988, 0.5354], ["Y", 0.8096, 0.936, 0.5325], ["O", 0.0844, 0.2022, 0.8137], ["Y", 0.5817, 0.6593, 0.9063], ["O", 0.4747, 0.3087, 0.5556], ["O", 0.5957, 0.7801, 0.8479], ["O", 0.5103, 0.5445, 0.8404], ["O", 0.8731, 0.0773, 0.737], ["O", 0.5014, 0.6155, 0.5851], ["Y", 0.8514, 0.2346, 0.6091], ["Ti", 0.3484, 0.3815, 0.5265], ["O", 0.868, 0.292, 0.7806], ["O", 0.9526, 0.8377, 0.5628], ["O", 0.9355, 0.9615, 0.4869], ["O", 0.5156, 0.0525, 0.582], ["Y", 0.1316, 0.8982, 0.578], ["O", 0.0275, 0.8663, 0.6373], ["O", 0.2877, 0.4619, 0.8161], ["Y", 0.2555, 0.1101, 0.5117], ["Y", 0.1951, 0.3268, 0.7829], ["Y", 0.2716, 0.7775, 0.9229], ["O", 0.4317, 0.6153, 0.6741], ["O", 0.8369, 0.1068, 0.8478], ["O", 0.3211, 0.0111, 0.813]]}, "structure_after_r2scan": {"lattice_angstrom": [[11.771, 0.0, 0.0], [0.0, 11.771, 0.0], [0.0, 0.0, 32.89]], "sites_fractional": [["Al", 0.0156, 0.0212, 0.451], ["In", 0.2334, 0.2312, 0.4296], ["Al", 0.98, 0.482, 0.4434], ["In", 0.2017, 0.7087, 0.4534], ["Al", 0.5805, 0.019, 0.4689], ["In", 0.7614, 0.2675, 0.4424], ["Al", 0.5103, 0.5236, 0.4548], ["In", 0.738, 0.7257, 0.4432], ["As", 0.1049, 0.3763, 0.3975], ["As", 0.3983, 0.1133, 0.4028], ["As", 0.1058, 0.8675, 0.4067], ["As", 0.3772, 0.6308, 0.4095], ["As", 0.6003, 0.3793, 0.4062], ["As", 0.8923, 0.1307, 0.4025], ["As", 0.6153, 0.8835, 0.4093], ["As", 0.8793, 0.617, 0.3983], ["Al", 0.9972, 0.248, 0.3548], ["In", 0.25, 0.9945, 0.3605], ["Al", 0.9977, 0.7487, 0.3581], ["In", 0.2537, 0.5043, 0.3586], ["Al", 0.4942, 0.2464, 0.3584], ["In", 0.7508, 0.0005, 0.36], ["Al", 0.4963, 0.7562, 0.3617], ["In", 0.7391, 0.4916, 0.3573], ["As", 0.1142, 0.125, 0.3132], ["As", 0.3858, 0.375, 0.3132], ["As", 0.1142, 0.625, 0.3132], ["As", 0.3858, 0.875, 0.3132], ["As", 0.6142, 0.125, 0.3132], ["As", 0.8858, 0.375, 0.3132], ["As", 0.6142, 0.625, 0.3132], ["As", 0.8858, 0.875, 0.3132], ["Al", 0.0, 0.0, 0.2684], ["In", 0.25, 0.25, 0.2684], ["Al", 0.0, 0.5, 0.2684], ["In", 0.25, 0.75, 0.2684], ["Al", 0.5, 0.0, 0.2684], ["In", 0.75, 0.25, 0.2684], ["Al", 0.5, 0.5, 0.2684], ["In", 0.75, 0.75, 0.2684], ["As", 0.1142, 0.375, 0.2237], ["As", 0.3858, 0.125, 0.2237], ["As", 0.1142, 0.875, 0.2237], ["As", 0.3858, 0.625, 0.2237], ["As", 0.6142, 0.375, 0.2237], ["As", 0.8858, 0.125, 0.2237], ["As", 0.6142, 0.875, 0.2237], ["As", 0.8858, 0.625, 0.2237], ["Al", 0.0, 0.25, 0.1789], ["In", 0.25, 0.0, 0.1789], ["Al", 0.0, 0.75, 0.1789], ["In", 0.25, 0.5, 0.1789], ["Al", 0.5, 0.25, 0.1789], ["In", 0.75, 0.0, 0.1789], ["Al", 0.5, 0.75, 0.1789], ["In", 0.75, 0.5, 0.1789], ["As", 0.1142, 0.125, 0.1342], ["As", 0.3858, 0.375, 0.1342], ["As", 0.1142, 0.625, 0.1342], ["As", 0.3858, 0.875, 0.1342], ["As", 0.6142, 0.125, 0.1342], ["As", 0.8858, 0.375, 0.1342], ["As", 0.6142, 0.625, 0.1342], ["As", 0.8858, 0.875, 0.1342], ["Al", 0.0064, 0.9954, 0.0888], ["In", 0.2463, 0.2543, 0.0878], ["Al", 0.0024, 0.5019, 0.089], ["In", 0.2574, 0.741, 0.0875], ["Al", 0.5046, 0.9968, 0.0898], ["In", 0.7579, 0.2419, 0.0906], ["Al", 0.4993, 0.4966, 0.0873], ["In", 0.7523, 0.7498, 0.0897], ["As", 0.1146, 0.3852, 0.0398], ["As", 0.3836, 0.1179, 0.0451], ["As", 0.1005, 0.8501, 0.047], ["As", 0.3936, 0.6174, 0.0356], ["As", 0.6098, 0.3549, 0.0474], ["As", 0.9, 0.1318, 0.0428], ["As", 0.6231, 0.8766, 0.0438], ["As", 0.8991, 0.6361, 0.0444], ["Al", 0.9626, 0.2969, 0.9974], ["In", 0.2498, 0.9691, 0.0113], ["Al", 0.014, 0.7003, 0.9814], ["In", 0.2367, 0.5091, 0.9865], ["Al", 0.534, 0.1937, 0.0016], ["In", 0.7645, 0.0063, 0.9986], ["Al", 0.488, 0.7794, 0.9963], ["In", 0.7552, 0.4952, 0.0156], ["O", 0.9679, 0.83, 0.7248], ["Y", 0.8669, 0.1814, 0.9109], ["O", 0.0983, 0.9524, 0.7944], ["Ti", 0.83, 0.4759, 0.6609], ["O", 0.5842, 0.0276, 0.8802], ["O", 0.5305, 0.8665, 0.653], ["Y", 0.5766, 0.6981, 0.6359], ["Y", 0.5058, 0.9622, 0.9326], ["Y", 0.1676, 0.1625, 0.6832], ["Y", 0.8105, 0.7287, 0.7156], ["Y", 0.9925, 0.6823, 0.5156], ["O", 0.7703, 0.055, 0.5823], ["O", 0.38, 0.2278, 0.7844], ["O", 0.4476, 0.0326, 0.4958], ["O", 0.9955, 0.5436, 0.5565], ["Y", 0.8812, 0.7431, 0.6184], ["O", 0.0926, 0.0155, 0.7163], ["O", 0.3232, 0.7366, 0.7924], ["O", 0.7408, 0.286, 0.5654], ["Y", 0.9456, 0.9826, 0.6734], ["O", 0.1603, 0.3257, 0.718], ["O", 0.9163, 0.3133, 0.8613], ["O", 0.8773, 0.3974, 0.7051], ["O", 0.4072, 0.3715, 0.7211], ["Y", 0.4696, 0.4015, 0.7876], ["O", 0.3031, 0.2776, 0.4871], ["Ti", 0.6263, 0.4178, 0.858], ["O", 0.2654, 0.2155, 0.5603], ["Y", 0.5701, 0.4559, 0.6957], ["Y", 0.3708, 0.958, 0.6606], ["O", 0.3164, 0.078, 0.7118], ["O", 0.6576, 0.7809, 0.7496], ["Ti", 0.9769, 0.952, 0.7595], ["O", 0.1128, 0.0477, 0.5552], ["O", 0.044, 0.7276, 0.8183], ["O", 0.799, 0.1281, 0.6642], ["Y", 0.3401, 0.6513, 0.5584], ["O", 0.2219, 0.2962, 0.6338], ["O", 0.0282, 0.1268, 0.6365], ["O", 0.8837, 0.3999, 0.4734], ["O", 0.4392, 0.4757, 0.4988], ["O", 0.3148, 0.9399, 0.55], ["Y", 0.3119, 0.44, 0.6708], ["O", 0.8067, 0.739, 0.5028], ["O", 0.4441, 0.8817, 0.7443], ["Ti", 0.6026, 0.3844, 0.9446], ["O", 0.07, 0.5833, 0.4656], ["Ti", 0.9356, 0.2008, 0.8238], ["Y", 0.7231, 0.9403, 0.8472], ["O", 0.8704, 0.0219, 0.9445], ["O", 0.8479, 0.3777, 0.981], ["Y", 0.3881, 0.6913, 0.7301], ["O", 0.6079, 0.0821, 0.9781], ["O", 0.7256, 0.5177, 0.5546], ["Y", 0.2499, 0.9439, 0.7523], ["O", 0.7091, 0.3294, 0.9076], ["O", 0.3716, 0.8653, 0.9781], ["Y", 0.6531, 0.008, 0.6441], ["O", 0.4023, 0.6414, 0.9192], ["O", 0.1381, 0.1003, 0.4622], ["Y", 0.1708, 0.0254, 0.8506], ["Y", 0.0582, 0.4797, 0.7138], ["Y", 0.5985, 0.4172, 0.5894], ["O", 0.5734, 0.7949, 0.9518], ["O", 0.6365, 0.9488, 0.5138], ["O", 0.9129, 0.4115, 0.6197], ["O", 0.694, 0.4402, 0.8079], ["O", 0.1839, 0.7347, 0.5197], ["O", 0.4763, 0.7769, 0.5402], ["Y", 0.8544, 0.4796, 0.9162], ["Y", 0.1541, 0.7151, 0.6661], ["O", 0.7988, 0.8605, 0.6636], ["O", 0.4902, 0.1138, 0.6579], ["Ti", 0.1355, 0.1606, 0.5902], ["O", 0.118, 0.8831, 0.895], ["O", 0.5175, 0.4501, 0.908], ["Ti", 0.5904, 0.9222, 0.7499], ["O", 0.708, 0.6057, 0.6735], ["Y", 0.4739, 0.1844, 0.7222], ["Y", 0.0236, 0.6989, 0.8905], ["Y", 0.6354, 0.1444, 0.5437], ["O", 0.8289, 0.6355, 0.782], ["O", 0.2747, 0.8259, 0.6966], ["Y", 0.6394, 0.629, 0.8019], ["Ti", 0.8971, 0.7524, 0.8142], ["Y", 0.3934, 0.2102, 0.6112], ["O", 0.6719, 0.5256, 0.959], ["O", 0.6142, 0.6181, 0.4701], ["O", 0.5263, 0.563, 0.7541], ["Ti", 0.4672, 0.9331, 0.5418], ["O", 0.7185, 0.547, 0.8762], ["O", 0.4641, 0.3695, 0.6384], ["Y", 0.7833, 0.2174, 0.725], ["O", 0.9395, 0.6176, 0.945], ["Y", 0.4346, 0.8496, 0.8283], ["Y", 0.1089, 0.433, 0.5954], ["Y", 0.1862, 0.6116, 0.8038], ["Y", 0.4434, 0.135, 0.841], ["O", 0.2467, 0.4025, 0.9339], ["Y", 0.337, 0.4983, 0.8841], ["O", 0.6985, 0.3973, 0.6474], ["O", 0.7158, 0.7629, 0.5891], ["O", 0.2124, 0.6016, 0.7265], ["O", 0.536, 0.2971, 0.8415], ["O", 0.9519, 0.5468, 0.8636], ["O", 0.1561, 0.0425, 0.9617], ["Y", 0.8656, 0.4143, 0.542], ["O", 0.0, 0.8349, 0.9587], ["O", 0.0078, 0.2608, 0.9489], ["O", 0.6261, 0.0474, 0.7193], ["O", 0.3777, 0.8909, 0.8896], ["O", 0.8535, 0.7865, 0.8648], ["O", 0.6192, 0.3011, 0.7329], ["O", 0.1565, 0.6628, 0.9671], ["O", 0.6591, 0.148, 0.4765], ["Y", 0.8905, 0.4586, 0.8106], ["O", 0.2905, 0.1567, 0.8795], ["O", 0.2513, 0.0705, 0.6269], ["O", 0.1488, 0.5252, 0.6513], ["O", 0.8526, 0.8897, 0.7932], ["Ti", 0.0353, 0.9705, 0.9344], ["O", 0.5825, 0.9735, 0.802], ["O", 0.0265, 0.2708, 0.5724], ["Y", 0.1795, 0.218, 0.9286], ["O", 0.9309, 0.6162, 0.6725], ["O", 0.4971, 0.2827, 0.9625], ["O", 0.2754, 0.4649, 0.5589], ["O", 0.2059, 0.6387, 0.8736], ["O", 0.2511, 0.7383, 0.6074], ["O", 0.0426, 0.0997, 0.8954], ["O", 0.0633, 0.4675, 0.7804], ["Y", 0.6421, 0.6721, 0.5358], ["Y", 0.819, 0.9149, 0.5342], ["O", 0.0918, 0.1866, 0.8147], ["Y", 0.5847, 0.6494, 0.9074], ["O", 0.4873, 0.2896, 0.555], ["O", 0.5991, 0.7664, 0.8486], ["O", 0.5119, 0.5299, 0.8403], ["O", 0.8867, 0.0619, 0.7385], ["O", 0.5156, 0.5911, 0.5845], ["Y", 0.8659, 0.2101, 0.6105], ["Ti", 0.3614, 0.3635, 0.5269], ["O", 0.8767, 0.2763, 0.7818], ["O", 0.9633, 0.8121, 0.5625], ["O", 0.9297, 0.9686, 0.4882], ["O", 0.5187, 0.0357, 0.5818], ["Y", 0.1443, 0.8692, 0.5758], ["O", 0.0412, 0.843, 0.6371], ["O", 0.2926, 0.4496, 0.8161], ["Y", 0.2644, 0.0906, 0.5111], ["Y", 0.2008, 0.3111, 0.7839], ["Y", 0.2746, 0.7686, 0.9231], ["O", 0.4431, 0.5953, 0.674], ["O", 0.8404, 0.095, 0.8488], ["O", 0.3287, 0.9983, 0.8123]]}, "definitions": "The barrier for holes is the channel's valence edge less the insulator's, and that for electrons is the insulator's conduction edge less the channel's. By our own rule, the glass's valence edge passes over one filled level for every 20 anions, which in oxides usually puts it 0.2 to 0.7 eV under the highest, and with nitrogen can put it further. Its conduction edge passes over up to as many empty levels that are spread over fewer than ten atoms.", "run_times": ["r²SCAN and HSE06 on the channel's crystal in our DFT code (8 atoms): 322 s on 16 vCPUs (Intel Xeon).", "melt, quench and vibrations of the glass with PET-MAD, 6 runs (104 atoms): 2,164 to 2,673 s each on 4 vCPUs (AMD EPYC).", "r²SCAN relaxation of the glass in our DFT code, 6 runs (104 atoms): 203 to 1,506 s each on 16 vCPUs (AMD EPYC, Intel Xeon).", "levels of the glass in our DFT code, once with HSE06 and twice with dielectric-dependent PBE0, 6 runs (104 atoms): 273 to 730 s each on 16 vCPUs (AMD EPYC, Intel Xeon).", "melt and quench of the insulator on the channel with PET-MAD, 10 runs (243 atoms): 545 to 1,285 s each on 16 vCPUs (AMD EPYC, Intel Xeon).", "r²SCAN relaxation of the stack in our DFT code, 10 runs (243 atoms): 254 to 771 s each on 16 vCPUs (AMD EPYC, Intel Xeon)."]}